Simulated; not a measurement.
{"formula": "C14H13N5O5", "space_group": "P-1", "property": "point defect", "of": {"defect": "C vacancy", "site_is_one_of": [["C", "2i", 0.0386, 0.4538, 0.1149], ["C", "2i", 0.0309, 0.4839, 0.807], ["C", "2i", 0.0707, 0.2212, 0.5222], ["C", "2i", 0.1015, 0.9716, 0.1008], ["C", "2i", 0.1086, 0.0574, 0.2458], ["C", "2i", 0.1638, 0.5025, 0.2333], ["C", "2i", 0.2074, 0.5481, 0.312], ["C", "2i", 0.2184, 0.9768, 0.1768], ["C", "2i", 0.2306, 0.6957, 0.5524], ["C", "2i", 0.2702, 0.4042, 0.1132], ["C", "2i", 0.2946, 0.6253, 0.4679], ["C", "2i", 0.4195, 0.9938, 0.319], ["C", "2i", 0.4413, 0.9012, 0.1822], ["C", "2i", 0.458, 0.0918, 0.7459]]}, "method": {"name": "DD-RSH-CAM supercell at one k-point, with the atoms held where r²SCAN+rVV10 left them after a search in PBEsol, and corrected for its size", "program": "VASP 6.6.1, with our DFT code for the band gap and the permittivities, and pydefect 0.10.1 for the correction"}, "notes": ["Only the nearest neighbours are listed, so longer bonds may be left out.", "In our tests on nine oxides of Zn, Cd or main-group metals, DD-RSH-CAM's gap was always wider than the measured one, by 0.7 eV on average. So this gap may be too wide, and levels may lie nearer one edge or both than is given."], "caution": "Some of these results are doubtful; see the notes after them.", "structure": {"cell": {"a": 5.814, "b": 7.672, "c": 16.149, "alpha": 82.38, "beta": 81.01, "gamma": 86.44}, "sites": [["C", "2i", 0.0386, 0.4538, 0.1149], ["C", "2i", 0.0309, 0.4839, 0.807], ["C", "2i", 0.0707, 0.2212, 0.5222], ["C", "2i", 0.1015, 0.9716, 0.1008], ["C", "2i", 0.1086, 0.0574, 0.2458], ["C", "2i", 0.1638, 0.5025, 0.2333], ["C", "2i", 0.2074, 0.5481, 0.312], ["C", "2i", 0.2184, 0.9768, 0.1768], ["C", "2i", 0.2306, 0.6957, 0.5524], ["C", "2i", 0.2702, 0.4042, 0.1132], ["C", "2i", 0.2946, 0.6253, 0.4679], ["C", "2i", 0.4195, 0.9938, 0.319], ["C", "2i", 0.4413, 0.9012, 0.1822], ["C", "2i", 0.458, 0.0918, 0.7459], ["H", "2i", 0.0645, 0.8803, 0.7543], ["H", "2i", 0.0425, 0.9307, 0.9016], ["H", "2i", 0.0679, 0.5584, 0.9327], ["H", "2i", 0.071, 0.1539, 0.3956], ["H", "2i", 0.0316, 0.8422, 0.1014], ["H", "2i", 0.225, -0.0063, 0.0426], ["H", "2i", 0.2029, 0.4383, 0.7813], ["H", "2i", 0.2862, 0.1503, 0.7392], ["H", "2i", 0.3245, 0.4825, 0.4751], ["H", "2i", 0.3726, 0.5014, 0.3328], ["H", "2i", 0.4523, 0.6858, 0.4325], ["H", "2i", 0.4933, 0.0059, 0.3755], ["H", "2i", 0.4667, 0.1624, 0.8703], ["O", "2i", 0.255, 0.1566, 0.5399], ["O", "2i", 0.3491, 0.4315, 0.1845], ["O", "2i", 0.3592, 0.322, 0.9832], ["O", "2i", 0.3431, 0.6752, 0.6106], ["O", "2i", 0.381, 0.7292, 0.931], ["N", "2i", 0.0202, 0.7852, 0.5514], ["N", "2i", 0.0481, 0.6409, 0.3539], ["N", "2i", 0.0901, 0.6784, 0.4281], ["N", "2i", 0.2063, 0.0664, 0.3147], ["N", "2i", 0.4264, 0.3278, 0.0521]], "relaxed_in": "r²SCAN+rVV10", "starting_structure": "a measured one from the Crystallography Open Database"}, "values": {"host_band_gap_eV": 3.96, "stable_charges": [0], "further_charges_may_be_stable": true, "transition_levels": []}, "ground_state": {"method": "r²SCAN+rVV10", "program": "our DFT code", "energy_above_hull_meV_per_atom": 346, "magnetic_order": "none"}, "notes_on_the_results": {"notes": ["Charges from +2 to −2 were calculated, in a supercell of 148 atoms whose images lie 9.3 Å apart. There, at one mean-value k-point, away from Γ, VASP relaxed 16 defect structures with PBEsol, and then, with r²SCAN+rVV10, the best at each charge that the defect held. A relaxation stops, often at its first step in the second functional, once it is predicted to gain under 4 meV more in the first or 8 meV in the second, and that gain is counted. One that runs out of steps may have up to 50 meV left. The size correction (after Kumagai and Oba) uses a static permittivity of 2.7 to 6.2 by axis. Of the 14 sites that C has, only three were calculated.", "VASP then ran DD-RSH-CAM on three of the defect's structures and on the perfect cell, with the atoms held. Those are the states that were stable in r²SCAN or might become so, and the hybrid hasn't tested any other charge. The valence-band top is the perfect cell's highest level, moved by r²SCAN's step from its k-point to the true top, and the gap of 4.0 eV is DD-RSH-CAM's by our DFT code. DD-RSH-CAM's share of exact exchange falls from 100% at short range to 32% at long range, which is the inverse of the crystal's electronic permittivity, and is half way between at 0.4 Å.", "A charge of −1 isn't counted, since its last carriers may belong to the host, and stay near the defect only in so small a cell. But it may be a real state of the defect.", "As the Fermi level rises through the gap, the defect's charge seems to go from 0 to −1. (0/−1) isn't settled, and came out 3.24 eV above the valence-band top and 0.71 eV below the conduction-band bottom. No positive state was found to be stable in the gap.", "Counting from the valence-band top, the study from r²SCAN+rVV10's energies, in HSE06's gap of 2.6 eV, has no level in the gap.", "At a charge of 0, one O atom nearby moves 1.1 Å away from the site, and then has 1 C at 1.20 Å, and two C have formed a bond of 1.43 Å. At a charge of −1, with one unpaired electron, one O atom nearby moves 1.0 Å away from the site, and then has 1 C at 1.23 Å, and two C have formed a bond of 1.43 Å.", "At a charge of −1, DD-RSH-CAM leaves a force of 2.0 eV/Å, net of any in the perfect cell, on an atom, so that state might gain up to some tenths of an eV by relaxing.", "It didn't settle on every site, so a lower one may have been missed.", "The remaining notes are on the crystal's structure and ground state.", "Its volume ends 5% smaller than in the measured structure from which it began. The calculation leaves out thermal and zero-point expansion.", "In our tests on crystals of molecules, so narrow a gap in r²SCAN+rVV10 was typically 25 to 40% narrower than HSE06's, which may itself be too narrow."], "on_the_method": {"known_error": "This sort of defect wasn't checked systematically, but donors' levels deeper than 0.1 eV were 0.4 eV from measured ones on average, and anion vacancies' 0.2 eV."}}, "run_times": {"this_property": ["Our DFT code, r²SCAN DFPT permittivity and Born charges with their ground state (74 atoms, 24 k-points, further k-points of its own for the field's response): 99 s on 16 vCPUs (Intel Xeon).", "Our DFT code, RPA@r²SCAN dielectric matrix at one q-point with its ground state (74 atoms, 2 k-points, 2,939 empty bands, 100 eV screening cutoff): 10 min on 16 vCPUs (Intel Xeon).", "Our DFT code, DD-RSH-CAM single point (74 atoms, 18 k-points): 7.4 min on 32 vCPUs (Intel Xeon).", "Our DFT code, DD-RSH-CAM's screened stand-in single point with band energies (74 atoms, 18 k-points, bands at 3 k-points): 12 min on 32 vCPUs (Intel Xeon).", "Our DFT code, r²SCAN single point, 2 runs (74 atoms): 9 s (18 k-points) and 33 s (60 k-points) on 16 vCPUs (AMD EPYC).", "Our DFT code, r²SCAN single point with band energies, 3 runs (74 atoms): from 17 s (32 k-points, bands at 4 k-points) to 26 s (18 k-points, bands at 72 k-points) on 16 vCPUs (AMD EPYC), summing to 65 s.", "Our DFT code, HSE06 single point with band energies (74 atoms, 18 k-points, bands at 3 k-points): 6.3 min on 32 vCPUs (AMD EPYC).", "Our DFT code, r²SCAN DFPT Γ-point phonons, permittivity and Born charges with their ground state (74 atoms, 24 k-points, further k-points of its own for the field's response): 3.7 min on 16 vCPUs (AMD EPYC).", "pydefect, finite-size charge corrections, 19 runs: 2 to 6 s each on 4 vCPUs, summing to 62 s.", "Its runs, timed or not, include those on the perfect crystal, and the semilocal search for the defect's structures."]}}